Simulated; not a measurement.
{"formula": "La2O2Te", "space_group": "I4/mmm", "property": "the gap and the moments in a hybrid functional", "method": {"name": "a hybrid functional, starting from the crystal as relaxed in r²SCAN", "program": "dft", "settings": {"hybrid": "PBE0"}, "run_in": "PBE0", "as_run": ["The DFT code calculated the crystal as relaxed in r²SCAN, with no atom moved, in PBE0, which has 25% exact exchange at every range, with the rest of exchange and correlation from PBE."], "in_general": "Bands and any moments are made self-consistent in the hybrid from the ground state's magnetic order, with atoms held and without spin–orbit coupling. The less a crystal screens, the more exact exchange it needs. In our tests against 125 nonmagnetic solids' measured gaps, HSE06 was mostly nearer where PBE0 gave under 5 eV, which averaged 0.5 too wide. PBE0 was nearer above. Beyond 6.5 eV both fell short. The DFT code gives the levels and the moments, and our own scripts find the band edges among them.", "caveats": ["Spin–orbit coupling, which is left out, may narrow this gap. In our tests on 257 tellurides, pooled over methods from PBE and r²SCAN to hybrids and G₀W₀, it took 0.2 eV off the gap in the median, and up to 0.6."]}, "notes": ["The DFT code calculated the crystal as relaxed in r²SCAN, with no atom moved, in PBE0, which has 25% exact exchange at every range, with the rest of exchange and correlation from PBE."], "values": {"band_gap_by_PBE0_in_eV": 3.45}, "structure": {"cell": {"a": 4.131, "c": 13.159}, "sites": [["La", "4e", 0, 0, 0.3409], ["O", "4d", 0, 0.5, 0.25], ["Te", "2a", 0, 0, 0]], "relaxed_in": "r²SCAN", "starting_structure": "a measured one from the Crystallography Open Database"}, "notes_on_the_results": {"notes": ["Band gap (PBE0): 3.45 eV, indirect, from a point near k = (0.3, 0, 0) to a point near k = (0.4, 0.4, 1). The least direct gap is 3.72 eV, at the zone-boundary point k = (0, 0, 1). Spin–orbit coupling, which is left out, may narrow this gap. In our tests on 257 tellurides, pooled over methods from PBE and r²SCAN to hybrids and G₀W₀, it took 0.2 eV off the gap in the median, and up to 0.6. r²SCAN's own gap is 2.46 eV, from a point near k = (0.3, 0, 0) to the zone-boundary point k = (0, 0, 1), and its least direct gap is 2.58 eV. Here k is in the reciprocal axes of the conventional cell."]}, "run_times": {"this_calculation": ["PBE0 single point with band energies (5 atoms, 147 k-points, bands at 6 k-points): 68 s on 16 vCPUs (Intel Xeon)."]}}